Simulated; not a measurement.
{"formula": "ZnMnIrO6", "space_group": "P-31c", "property": "infrared spectrum", "method": {"name": "r²SCAN+U (U = 1.7 eV on Mn), from the harmonic vibrations at Γ and the Born charges, with those charges from Berry phases, and with the electronic permittivity in HSE06", "program": "dft", "known_error": "In our tests of r²SCAN on 200 measured infrared and Raman lines of 41 crystals, half of the frequencies were within 1.6% and nine in ten within 7%, soft ones worst, but no intensity was compared with a measurement; none of those tests was on a magnet."}, "notes": ["In our tests HSE06's electronic permittivity was 5% below the measured one in MnO, and 7 to 25% below PBEsol+U's in four oxides.", "By symmetry, the optical modes are 3A1g + 8Eg, seen in Raman spectra alone; 5A2u + 9Eu, seen in infrared spectra alone; and 4A1u + 5A2g, seen in neither.", "Only a few kinds of bond are examined in naming a mode's motion, so it may also stretch others.", "The magnetic order has less symmetry than the atoms, and the modes are averaged over its domains, so any splitting that it causes is left out.", "The lines are at their harmonic, transverse frequencies. Stability away from Γ wasn't calculated. Intensities are areas, averaged over directions and for a mole of the formula as it's written. A relative one has the largest as 100, and is null where symmetry forbids the line. Brackets give the direction of the field that is absorbed. Only the main shares of the kinetic energy are given.", "The values leave out spin–orbit coupling.", "The remaining notes are on the crystal's structure and ground state.", "r²SCAN+U can choose the wrong magnetic order, or give one to a crystal that really has none."], "caution": "The crystal's structure or ground state is in some doubt; see the notes after the results.", "values": {"infrared_active_lines": 14, "strongest_line_cm-1": 469, "its_intensity_km_per_mol": 8295, "total_intensity_km_per_mol": 12226, "highest_polar_longitudinal_frequency_cm-1": 706, "lines": [{"frequency_cm-1": 76, "symmetry": "Eg", "relative_intensity": null, "raman_active": true, "kinetic_energy": "Ir 59%, O 24%, Mn 17%"}, {"frequency_cm-1": 121, "symmetry": "A2g", "relative_intensity": null, "raman_active": false, "kinetic_energy": "Ir 83%, O 15%"}, {"frequency_cm-1": 139, "symmetry": "A2u (∥ c)", "relative_intensity": 4, "raman_active": false, "kinetic_energy": "Zn 73%, O 17%"}, {"frequency_cm-1": 139, "symmetry": "Eu (⊥ c)", "relative_intensity": 0, "raman_active": false, "kinetic_energy": "Zn 96%"}, {"frequency_cm-1": 166, "symmetry": "Eu (⊥ c)", "relative_intensity": 2, "raman_active": false, "kinetic_energy": "Zn 84%"}, {"frequency_cm-1": 178, "symmetry": "A2u (∥ c)", "relative_intensity": 0, "raman_active": false, "kinetic_energy": "Mn 43%, Ir 43%"}, {"frequency_cm-1": 179, "symmetry": "A1u", "relative_intensity": null, "raman_active": false, "kinetic_energy": "Zn 99%"}, {"frequency_cm-1": 202, "symmetry": "A2g", "relative_intensity": null, "raman_active": false, "kinetic_energy": "Mn 74%, O 18%"}, {"frequency_cm-1": 255, "symmetry": "Eu (⊥ c)", "relative_intensity": 0, "raman_active": false, "kinetic_energy": "O 92%"}, {"frequency_cm-1": 291, "symmetry": "Eg", "relative_intensity": null, "raman_active": true, "kinetic_energy": "O 83%"}, {"frequency_cm-1": 296, "symmetry": "A2u (∥ c)", "relative_intensity": 0, "raman_active": false, "kinetic_energy": "O 84%"}, {"frequency_cm-1": 320, "symmetry": "A2g", "relative_intensity": null, "raman_active": false, "kinetic_energy": "O 92%"}, {"frequency_cm-1": 325, "symmetry": "Eu (⊥ c)", "relative_intensity": 10, "raman_active": false, "kinetic_energy": "O 58%, Ir 29%"}, {"frequency_cm-1": 332, "symmetry": "Eg", "relative_intensity": null, "raman_active": true, "kinetic_energy": "O 41%, Mn 33%, Ir 26%"}, {"frequency_cm-1": 348, "symmetry": "Eu (⊥ c)", "relative_intensity": 12, "raman_active": false, "kinetic_energy": "Mn 48%, O 48%"}, {"frequency_cm-1": 366, "symmetry": "Eg", "relative_intensity": null, "raman_active": true, "kinetic_energy": "O 78%, Mn 21%"}, {"frequency_cm-1": 373, "symmetry": "A1u", "relative_intensity": null, "raman_active": false, "kinetic_energy": "O 100%"}, {"frequency_cm-1": 403, "symmetry": "A1g", "relative_intensity": null, "raman_active": true, "kinetic_energy": "O 100%"}, {"frequency_cm-1": 469, "symmetry": "Eu (⊥ c)", "relative_intensity": 100, "raman_active": false, "kinetic_energy": "O 84%", "motion": "stretches Mn–O"}, {"frequency_cm-1": 487, "symmetry": "Eg", "relative_intensity": null, "raman_active": true, "kinetic_energy": "O 86%", "motion": "stretches Mn–O"}, {"frequency_cm-1": 494, "symmetry": "A2g", "relative_intensity": null, "raman_active": false, "kinetic_energy": "O 93%", "motion": "stretches Mn–O"}, {"frequency_cm-1": 504, "symmetry": "A2u (∥ c)", "relative_intensity": 0, "raman_active": false, "kinetic_energy": "O 92%", "motion": "stretches Mn–O"}, {"frequency_cm-1": 519, "symmetry": "Eg", "relative_intensity": null, "raman_active": true, "kinetic_energy": "O 99%", "motion": "stretches Mn–O"}, {"frequency_cm-1": 538, "symmetry": "Eu (⊥ c)", "relative_intensity": 2, "raman_active": false, "kinetic_energy": "O 100%", "motion": "stretches Mn–O"}, {"frequency_cm-1": 586, "symmetry": "Eg", "relative_intensity": null, "raman_active": true, "kinetic_energy": "O 97%", "motion": "stretches Ir–O"}, {"frequency_cm-1": 604, "symmetry": "Eu (⊥ c)", "relative_intensity": 0, "raman_active": false, "kinetic_energy": "O 97%", "motion": "stretches Ir–O"}, {"frequency_cm-1": 608, "symmetry": "A2u (∥ c)", "relative_intensity": 13, "raman_active": false, "kinetic_energy": "O 76%", "motion": "stretches Ir–O"}, {"frequency_cm-1": 616, "symmetry": "Eg", "relative_intensity": null, "raman_active": true, "kinetic_energy": "O 92%", "motion": "stretches Ir–O"}, {"frequency_cm-1": 618, "symmetry": "A1u", "relative_intensity": null, "raman_active": false, "kinetic_energy": "O 100%", "motion": "stretches Mn–O"}, {"frequency_cm-1": 626, "symmetry": "A1g", "relative_intensity": null, "raman_active": true, "kinetic_energy": "O 100%", "motion": "stretches Mn–O"}, {"frequency_cm-1": 650, "symmetry": "Eu (⊥ c)", "relative_intensity": 3, "raman_active": false, "kinetic_energy": "O 92%", "motion": "stretches Ir–O"}, {"frequency_cm-1": 695, "symmetry": "A1u", "relative_intensity": null, "raman_active": false, "kinetic_energy": "O 100%", "motion": "stretches Ir–O"}, {"frequency_cm-1": 698, "symmetry": "A2g", "relative_intensity": null, "raman_active": false, "kinetic_energy": "O 82%", "motion": "stretches Ir–O"}, {"frequency_cm-1": 712, "symmetry": "A1g", "relative_intensity": null, "raman_active": true, "kinetic_energy": "O 100%", "motion": "stretches Ir–O"}]}, "structure": {"cell": {"a": 4.955, "c": 8.821}, "sites": [["Zn", "2b", 0, 0, 0], ["Mn", "2c", "1/3", "2/3", 0.25], ["Ir", "2d", "2/3", "1/3", 0.25], ["O", "12i", 0.0053, 0.3554, 0.1331]], "relaxed_in": "r²SCAN+U (U = 1.7 eV on Mn)", "starting_structure": "a calculated one from the Alexandria database"}, "ground_state": {"method": "r²SCAN+U", "program": "dft", "energy_above_hull_meV_per_atom": 63, "magnetic_order": "antiferromagnetic", "kind_of_order_is_decided_in_this_method": false}, "notes_on_the_results": {"notes": ["The Born charges, as means over directions and each element's atoms, are 2.91 for Zn, 4.84 for Mn, 6.92 for Ir and −2.45 for O. A line's dipole needn't follow from the mean Born charges, since their principal values run from 2.54 to 3.65 for Zn, from 0.59 to 6.97 for Mn, from 4.70 to 8.03 for Ir and from −4.52 to −0.79 for O.", "The remaining notes are on the crystal's structure and ground state.", "The magnetic order is undecided, since the states that were compared may fill their orbitals differently.", "The crystal has moments on Ir, which has no U, and in our tests on such compounds the gap in r²SCAN+U was typically a third of HSE06's.", "The ground state leaves out spin–orbit coupling, which is strong on Ir, and can change or remove the moments, and with them the order and any gap.", "A further run with spin–orbit coupling ended with markedly other moments than the ground state's, which may or may not be the coupling's doing."]}, "run_times": {"this_property": ["r²SCAN+U finite-difference Γ-point phonons with their ground state (36 atoms, 108 k-points, spin-polarised): 51 min on 16 vCPUs (Intel Xeon).", "r²SCAN+U single point with Berry-phase polarisation, 28 runs (36 atoms, 200 k-points, spin-polarised): 75 s to 5.5 min each on 16 vCPUs, summing to 1.7 h.", "HSE06 single point (36 atoms, 24 k-points, spin-polarised): 64 s on 16 vCPUs (Intel Xeon).", "HSE06 DFPT permittivity and Born charges with their ground state (36 atoms, 24 k-points, further k-points of its own for the field's response, spin-polarised): 31 min on 32 vCPUs (Intel Xeon).", "Together these used 57 vCPU-hours."]}}